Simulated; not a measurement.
{"formula": "SrLa2Cr2O7", "space_group": "I4/mmm", "property": "effective masses", "method": {"name": "r²SCAN+U without spin–orbit coupling or phonons, as the bare bands' conductivity masses, averaged over each edge's carriers at 300 K", "program": "The DFT code and BoltzTraP2 26.3.1"}, "notes": ["A carrier's mass is the harmonic mean over directions.", "The distance to the next band is the least at one k-point, among the states within 0.1 eV of the edge.", "The moments are held in their order, which a real crystal may have lost at 300 K. Another order, even of nearly the same energy, can halve or double a heavy mass.", "These masses can depend strongly on the U, and with the same U two codes differed by a quarter in one of our tests. Real carriers in such a crystal may hop as small polarons, which are left out.", "The remaining notes are on the crystal's structure and ground state.", "In our tests on oxides, the gap in r²SCAN with a U missed measured ones by 0.5 eV on average, and was about as often too wide as too narrow.", "r²SCAN+U can choose the wrong magnetic order, or give one to a crystal that really has none."], "caution": "Some of these results are doubtful; see the notes after them.", "structure": {"cell": {"a": 3.894, "c": 20.166}, "sites": [["Sr", "2a", 0, 0, 0], ["La", "4e", 0, 0, 0.1798], ["Cr", "4e", 0, 0, 0.4041], ["O", "2b", 0, 0, 0.5], ["O", "4e", 0, 0, 0.2984], ["O", "8g", 0, 0.5, 0.1019]], "relaxed_in": "r²SCAN+U (U = 1 eV on Cr)", "starting_structure": "a guess, made by putting other elements into a known structure and scaling its cell"}, "values": {"electron_mass_mₑ": 1.1, "electron_masses_by_direction_mₑ": {"in the ab plane": 0.82, "along c": 3.2}, "electron_density_of_states_mass_mₑ": 1.1, "effective_density_of_conduction_states_at_300_K_per_cm3": 3e+19, "distance_to_the_next_conduction_band_of_its_spin_eV": 0.63, "hole_mass_mₑ": 3.3, "hole_masses_by_direction_mₑ": {"in the ab plane": 2.3, "along c": 24}, "hole_density_of_states_mass_mₑ": 5.2, "effective_density_of_valence_states_at_300_K_per_cm3": 2.9e+20, "distance_to_the_next_valence_band_of_its_spin_eV": 0.0}, "ground_state": {"method": "r²SCAN+U", "program": "dft", "energy_above_hull_meV_per_atom": 18, "magnetic_order": "antiferromagnetic"}, "notes_on_the_results": {"notes": ["The magnetic cell is twice as large as the crystal's primitive cell. That folds the bands, so the next band can be the same one, brought from another wavevector."], "on_the_method": {"known_error": "We have no test on magnets or on bands as narrow as its holes', whose masses depend strongly on the functional and the U, and whose real carriers often hop as small polarons."}}, "run_times": {"this_property": ["r²SCAN+U single point with band energies, 5 runs (24 atoms, 189 k-points, spin-polarised): from 30 s (bands at 43 k-points) to 76 s (bands at 320 k-points) on 16 vCPUs (AMD EPYC), summing to 4.8 min.", "BoltzTraP2, band interpolation and Boltzmann transport (24 atoms, 12 bands, 495 irreducible k-points): 7 s on 4 vCPUs (AMD EPYC).", "Together these used 76 vCPU-minutes."]}}